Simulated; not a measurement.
{"formula": "Zn(NO3)2·2H2O", "space_group": "P2_1/c", "property": "Bader charges", "method": {"name": "r²SCAN+rVV10, with Bader's analysis of the density", "program": "our DFT code", "known_error": "In our tests on over 100 crystals, our DFT code's and VASP's mean charges of an element differed by 0.01 e in the median, and by about 0.3 e at most, in perchlorates, where our DFT code's match a calculation with all the electrons."}, "notes": ["Sites are numbered by element in the order of the structure's list, and are given only where an element's atoms differ by 0.05 e or more.", "A Bader charge is not an oxidation state: in a salt it's usually smaller, and in an alloy it also counts how the atoms share the space.", "Our own script averages the atoms' charges, and gives any maximum of the density on a bond between two like atoms of a non-metal or metalloid to those atoms.", "The remaining notes are on the crystal's structure and ground state.", "The gap in r²SCAN+rVV10 is typically 20 to 30% too narrow, by our tests."], "values": {"mean_charges_e": {"Zn": 1.45, "N": 0.91, "H": 0.64, "O": -0.73}, "charges_of_unlike_sites_e": {"O1": -0.6, "O2": -1.21, "O3": -0.62, "O4": -0.48}, "mean_basin_volumes_Å3": {"Zn": 8.8, "N": 5.5, "H": 1.8, "O": 13.9}}, "structure": {"cell": {"a": 5.576, "b": 5.899, "c": 8.421, "beta": 89.32}, "sites": [["Zn", "2a", 0, 0, 0], ["N", "4e", 0.2541, 0.148, 0.6979], ["H", "4e", 0.2056, 0.6665, 0.892], ["H", "4e", 0.4118, 0.7197, 0.4837], ["O", "4e", 0.0486, 0.1111, 0.7577], ["O", "4e", 0.2406, 0.7552, 0.4908], ["O", "4e", 0.266, 0.2364, 0.07], ["O", "4e", 0.4365, 0.0764, 0.7584]], "relaxed_in": "r²SCAN+rVV10", "starting_structure": "a measured one from the Crystallography Open Database"}, "ground_state": {"method": "r²SCAN+rVV10", "program": "our DFT code", "energy_above_hull_meV_per_atom": 0, "magnetic_order": "none"}, "notes_on_the_results": {"notes": ["The remaining notes are on the crystal's structure and ground state.", "Its volume ends 6% smaller than in the measured structure from which it began. The calculation leaves out thermal and zero-point expansion."]}, "run_times": {"this_property": ["Our DFT code, r²SCAN+rVV10 single point with Bader charges (30 atoms, 150 k-points): 16 s on 16 vCPUs (AMD EPYC)."]}}